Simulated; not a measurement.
{"formula": "TaCoZn", "space_group": "Cmcm", "property": "optical response and colour of a metal", "method": {"name": "r²SCAN", "program": "dft", "known_error": "In our tests on 21 metals, its reflectance near 633 nm missed the measured one by 4 percentage points in the median, but by 19 to 28 in copper, TiN and AuAl₂, and in an earlier test by 38 in VN."}, "notes": ["The spectrum is that of independent particles, without local fields or spin–orbit coupling. The free electrons' damping isn't calculated, but taken as 0.1 eV. The transitions between bands are smeared by 0.1 eV, and their lifetimes, which would smooth peaks and dips, are left out.", "A reflectance is a flat surface's at normal incidence, and the colour is that of its mirror reflection in daylight. They and ε are means over polarisations. The film is free-standing and has that mean ε, and the sunlight is AM1.5G. The sphere is far smaller than the wavelength, and a value for a range is a mean over photon energy.", "The lowest plasmon is taken as the first energy at which ε₁ rises through zero with an ε₂ under 2, or under 5 if that zero is sharp. The strongest peak of energy loss can lie far higher. Over 8 eV ε₁ often grazes zero, so the plasmon can be many eV wide, and another zero could have counted. Its energy hasn't been tested against measurement.", "The remaining notes are on the crystal's structure and ground state.", "r²SCAN puts the magnetic metals Cr, Fe and Co too low in energy beside many of their compounds, so one that has been made can seem unstable, most of all where that element is among its competing phases."], "values": {"unscreened_plasma_energy_of_free_electrons_eV": 4.04, "least_unscreened_plasma_energy_over_polarisations_eV": 3.84, "polarisation_of_plasmon_and_onset": "along a", "lowest_plasmon_eV": 16.85, "interband_onset_eV": null, "reflectance_percent": {"450 nm": 53, "550 nm": 56, "633 nm": 57, "650 nm": 56}, "permittivity_at_633_nm": {"ε1": 7.7, "ε2": 29}, "interband_ε2": {"0.5 eV": 34, "0.75 eV": 39, "1 eV": 31, "1.25 eV": 28, "1.5 eV": 24, "2 eV": 29, "3 eV": 20, "5 eV": 11}, "colour_CIELAB": {"L*": 79, "a*": 1, "b*": 3, "C*": 3}, "sunlight_absorbed_by_an_opaque_piece_percent": 43, "daylight_through_a_10_nm_film_percent": 17, "width_of_hyperbolic_range_eV": 0.0, "absorption_of_a_small_sphere_in_water_um2_per_um3": {"400 to 700 nm": 11, "700 to 1350 nm": 4.6}, "mean_interband_ε2_from_800_to_2500_nm": 31}, "structure": {"cell": {"a": 3.994, "b": 8.391, "c": 4.9}, "sites": [["Ta", "4c", 0, 0.2967, 0.25], ["Co", "4c", 0, 0.6099, 0.25], ["Zn", "4a", 0, 0, 0]], "relaxed_in": "r²SCAN", "starting_structure": "a calculated one from the Alexandria database"}, "ground_state": {"method": "r²SCAN", "program": "dft", "energy_above_hull_meV_per_atom": 72, "magnetic_order": "none"}, "notes_on_the_results": {"notes": ["The free electrons' plasma energy is 4.04 eV (4.3 along a, 4.0 along b and 3.8 along c). The plasmon is given for light polarised along a, where the crystal conducts best. That polarisation's ε₁ first rises through zero at 1.17 eV, but with an ε₂ of 18 that is too damped to count as a plasmon. The lowest zero that is sharp, or has little loss, is the plasmon at 16.85 eV.", "For light polarised along a, the ε₂ of the transitions between bands is already over 1 at 0.3 eV, the lowest energy that is looked at, so no onset is given. A clear window, in which it stays under 1 just above the plasmon, is looked for only where the plasmon lies under 5 eV.", "At 633 nm, depending on the polarisation, it reflects 54% along a, 59% along b and 57% along c, a contrast of 5 points.", "The absorption of a small sphere of it in water has no strong, clear peak between 0.5 and 5 eV, but rises to 48 μm² per μm³ by 5 eV. The sphere's plasmon needs ε₁ near −3.5 and a small ε₂.", "From 2.75 eV to 3.63 eV, ε₁ is negative for one polarisation and positive for another, and that is the widest of several such stretches. But to count as hyperbolic it has to be larger in size than ε₂ in both, and no such range is 0.05 eV wide. Within that stretch it comes nearest at 2.89 eV, where ε is 2.5 + 20i along a, −3.3 + 25i along b and 1.6 + 18i along c."]}, "run_times": {"this_property": ["r²SCAN single point with independent-particle optics (6 atoms, 756 k-points, 378-point k-mesh for the optics, 90 bands, k·p interpolation between the k-points): 73 s on 4 vCPUs (AMD EPYC)."]}}